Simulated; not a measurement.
{"formula": "TiV3Ga2C2", "space_group": "P3m1", "property": "electric field gradients and quadrupole couplings", "method": {"name": "r²SCAN", "program": "dft", "known_error": "In our tests on 74 crystals, 83 quadrupole couplings of various elements lay typically 10% from the measured ones, and within 25% four times in five, though small ones can be far off."}, "notes": ["The gradients are for atoms at rest. Vzz is the tensor's principal value of largest size. A coupling is the size of eQVzz/h, for the isotope's tabulated quadrupole moment Q (Stone, IAEA, INDC(NDS)-0833, 2021). A site's number counts its element's sites in the structure's order."], "values": {"sites": {"Ti": {"Vzz_1e21_V_per_m2": 2.53, "asymmetry": 0.0, "isotope": "49Ti", "quadrupole_coupling_size_MHz": 15.1, "highest_NQR_line_MHz": 3.24}, "V1": {"Vzz_1e21_V_per_m2": 0.26, "asymmetry": 0.0, "isotope": "51V", "quadrupole_coupling_size_MHz": 0.325, "highest_NQR_line_MHz": 0.07}, "V2": {"Vzz_1e21_V_per_m2": 1.03, "asymmetry": 0.0, "isotope": "51V", "quadrupole_coupling_size_MHz": 1.29, "highest_NQR_line_MHz": 0.277}, "V3": {"Vzz_1e21_V_per_m2": 0.25, "asymmetry": 0.0, "isotope": "51V", "quadrupole_coupling_size_MHz": 0.316, "highest_NQR_line_MHz": 0.068}, "Ga1": {"Vzz_1e21_V_per_m2": -13.3, "asymmetry": 0.0, "Vzz_axis": "along c", "isotope": "69Ga", "quadrupole_coupling_size_MHz": 54.9, "highest_NQR_line_MHz": 27.4}, "Ga2": {"Vzz_1e21_V_per_m2": -13.6, "asymmetry": 0.0, "Vzz_axis": "along c", "isotope": "69Ga", "quadrupole_coupling_size_MHz": 56.4, "highest_NQR_line_MHz": 28.2}, "C1": {"Vzz_1e21_V_per_m2": 0.11, "asymmetry": 0.0}, "C2": {"Vzz_1e21_V_per_m2": 0.13, "asymmetry": 0.0}}}, "structure": {"cell": {"a": 2.945, "c": 12.966}, "sites": [["Ti", "1a", 0, 0, 0], ["V", "1a", 0, 0, 0.3321], ["V", "1b", "1/3", "2/3", 0.4998], ["V", "1b", "1/3", "2/3", 0.8227], ["Ga", "1a", 0, 0, 0.6611], ["Ga", "1b", "1/3", "2/3", 0.1706], ["C", "1c", "2/3", "1/3", 0.4156], ["C", "1c", "2/3", "1/3", 0.9072]], "relaxed_in": "r²SCAN", "starting_structure": "a calculated one, made by putting other elements into a structure from the Materials Project or the Crystallography Open Database and relaxing it with the learned potential PET-OMat"}, "ground_state": {"method": "r²SCAN", "program": "dft", "energy_above_hull_meV_per_atom": 2, "magnetic_order": "none"}, "notes_on_the_results": {"notes": ["By Löwdin's projections, Ga1's p orbital along the axis of Vzz holds 1.03 electrons, and the two across it 0.67 each on average; Ga2's p orbital along the axis of Vzz holds 1.05 electrons, and the two across it 0.67 each on average. These counts move charge from anions to cations, so they compare only between sites with like neighbours, and to about 0.03 electron. In our tests such counts followed large changes of a gradient, but not always those of about 10%.", "At Ti, V1, V2, V3, C1 and C2, a coarser mesh of k-points may change the gradient by up to a quarter, or by 0.04 × 10²¹ V/m² where it is small."]}, "run_times": {"this_property": ["r²SCAN single point with electric field gradients, 2 runs (8 atoms): 16 s (2,420 k-points) and 24 s (4,500 k-points) on 16 vCPUs (AMD EPYC).", "r²SCAN single point (8 atoms, 972 k-points): 28 s on 4 vCPUs (AMD EPYC).", "Together these used 13 vCPU-minutes."]}}